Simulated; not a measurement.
{"formula": "C24H20BRb", "space_group": "I-42m", "property": "orbital make-up of the electronic states", "method": {"name": "r²SCAN+rVV10, with Löwdin's projections of the states", "program": "our DFT code", "known_error": "In our tests on 61 crystals, our DFT code and VASP agreed within 0.05 eV on a centre and 1 point on a share nine times in ten, but another choice of orbitals often changes a share by 10 to 60% of itself, and typically moves a centre by 0.1 eV, or by 0.3 for an early metal's d and 0.7 for a metal's p."}, "notes": ["Our DFT code projects the states on free atoms' orbitals, made orthogonal by Löwdin's method, and our own script averages over energy, so counts and shares are approximate.", "A shell's centre is the mean energy of the middle 80% of its filled states, over all its element's atoms, and its marks are the means around their 10% and 90% points. Its count includes its share of the bonds, so a formally empty shell has one too.", "Energies are from the valence-band top, and states are counted down to −12 eV, or −17 for Rb 4p, B 2p and C 2p. A shell may have gaps between its marks, so its centre is a mean and needn't be a level. Weight in a distant band can pull a mark far out, and the centre too.", "The shares of the highest filled and the lowest empty state are means over any states that are degenerate with them. Those within 0.3 eV can differ, since a flatter band nearby can outweigh that state.", "The rest of the states lies in shells that aren't named, such as most elements' outer s, or in no orbital, as between the atoms. Most metals' empty p shells aren't projected on, so their neighbours' counts and shares take in part of that weight.", "These states are calculated without spin–orbit coupling, which would split Rb 4p.", "The remaining notes are on the crystal's structure and ground state.", "The gap in r²SCAN+rVV10 is typically 20 to 30% too narrow, by our tests."], "structure": {"cell": {"a": 11.008, "c": 7.984}, "sites": [["Rb", "2a", 0, 0, 0], ["B", "2b", 0, 0, 0.5], ["C", "8i", 0.0824, 0.0824, 0.3729], ["C", "8i", 0.2096, 0.2096, 0.1164], ["C", "16j", 0.0395, 0.1926, 0.3065], ["C", "16j", 0.1014, 0.2554, 0.1812], ["H", "8i", 0.2571, 0.2571, 0.0168], ["H", "16j", 0.0459, 0.2292, 0.6482], ["H", "16j", 0.0644, 0.3398, 0.1328]], "relaxed_in": "r²SCAN+rVV10", "starting_structure": "a measured one from the Crystallography Open Database"}, "values": {"filled_shells": {"Rb 4p": {"electrons_per_atom": 6.0, "centre_eV": -9.46, "lower_mark_eV": -9.5, "upper_mark_eV": -9.2}, "B 2p": {"electrons_per_atom": 2.3, "centre_eV": -3.27, "lower_mark_eV": -11.9, "upper_mark_eV": -0.5}, "C 2p": {"electrons_per_atom": 3.2, "centre_eV": -4.47, "lower_mark_eV": -10.8, "upper_mark_eV": -0.6}, "H 1s": {"electrons_per_atom": 0.7, "centre_eV": -5.31, "lower_mark_eV": -9.4, "upper_mark_eV": -2.4}}, "shares_within_0.3_eV_of_the_valence_band_top_percent": {"C 2p": 91, "B 2p": 4, "H 1s": 1, "the rest": 3}, "shares_within_0.3_eV_of_the_conduction_band_bottom_percent": {"C 2p": 88, "H 1s": 1, "the rest": 11}, "shares_of_the_highest_filled_state_percent": {"C 2p": 91, "B 2p": 4, "H 1s": 2, "the rest": 3}, "shares_of_the_lowest_empty_state_percent": {"C 2p": 83, "H 1s": 3, "the rest": 13}}, "ground_state": {"method": "r²SCAN+rVV10", "program": "our DFT code", "energy_above_hull_meV_per_atom": 133, "magnetic_order": "none"}, "notes_on_the_results": {"notes": ["The highest energy at which Rb 4p holds most of the states is −9.44 eV, with no empty range between that and the next filled states."]}, "run_times": {"this_property": ["Our DFT code, r²SCAN+rVV10 single point with density of states (46 atoms, 4×4×4 k-mesh, 9×9×9 k-mesh for the density of states): 81 s on 16 vCPUs (AMD EPYC)."]}}